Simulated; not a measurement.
{"formula": "Ba4SiP4", "space_group": "P-43n", "property": "lattice thermal conductivity", "of": {"temperature_K": 300}, "method": {"name": "the phonons' Boltzmann equation with three-phonon, four-phonon and isotope scattering, and wave-like tunnelling between branches, on forces from r²SCAN+rVV10", "program": "The DFT code, phono3py 4.13 and FourPhonon 1.3, with our own scripts for the force constants", "known_error": "In our test of r²SCAN near 300 K on 44 crystals that are bonded in three dimensions, it lay typically 13% above single crystals' measured values and 50% above polycrystals', and one in ten was off by a factor of 2."}, "notes": ["The crystal is taken as perfectly ordered, and any mixing of its elements on one kind of site, as in a solid solution, would usually lower the conductivity, and greatly if their masses differ widely.", "The conductivity is a mean over directions, for the perfect lattice as it is at 0 K, whether or not that survives to this temperature.", "The force constants were fitted to the forces in 20 randomly displaced supercells, with Born charges found by perturbation theory with r²SCAN.", "The strongest bonds set the cubic forces' share, which says little of a loosely held atom.", "The carriers' medians are weighted by the heat that each mode carries, and that of the free path needn't be the product of the other two. These medians follow whichever modes still carry the heat, so more scattering can raise them.", "Branches are counted from the lowest at each wavevector.", "The phonons' mesh has 125 wavevectors, and a listed mode's share of the heat is that of all its equivalent wavevectors together. The modes nearest Γ also stand for the longer waves that the mesh misses, so their shares, and those of the lowest frequencies, depend on the mesh.", "Tunnelling between branches is in the conductivity, and is left out of the shares of the heat and of the medians.", "An element's sites are numbered in the order in which the structure lists them.", "Wavevectors q are in the reciprocal axes of the conventional cell.", "The remaining notes are on the crystal's structure and ground state.", "The gap in r²SCAN+rVV10 is typically 20 to 30% too narrow, by our tests."], "structure": {"cell": {"a": 13.02}, "sites": [["Ba", "8e", 0.1462, 0.1462, 0.1462], ["Ba", "24i", 0.093, 0.3538, 0.8668], ["Si", "2a", 0, 0, 0], ["Si", "6c", 0.25, 0.5, 0], ["P", "8e", 0.3984, 0.3984, 0.3984], ["P", "24i", 0.101, 0.3462, 0.6086]], "relaxed_in": "r²SCAN+rVV10", "starting_structure": "a calculated one from the Materials Project"}, "values": {"conductivity_W_per_m_K": 2.4, "isotopically_pure_conductivity_W_per_m_K": 2.4, "conductivity_in_100_nm_grains_W_per_m_K": 1.3, "frequency_below_which_heat_is_carried_in_100_nm_grains_cm-1": {"50%": 34, "90%": 57}, "percent_of_heat_by_the_lowest_three_branches_in_100_nm_grains": 61, "lattice_thermal_diffusivity_mm2_per_s": 1.9, "isochoric_heat_capacity_MJ_per_m3_K": 1.26, "heat_carriers": {"median_free_path_nm": 98, "median_speed_km_per_s": 2.1, "median_lifetime_ps": 42, "percent_of_heat_capacity_that_carries_half_the_heat": 0.34}, "frequency_below_which_heat_is_carried_cm-1": {"50%": 29, "90%": 47}, "percent_of_heat_by_frequency_cm-1": {"0 to 20": 23, "20 to 30": 34, "30 to 40": 24, "40 to 50": 11, "50 to 60": 4, "over 60": 4}, "percent_of_heat_by_branch": {"1": 28, "2": 20, "3": 28, "4": 5, "5": 3, "6": 4, "7 to 216": 11}, "modes_that_carry_the_most_heat": [{"branch": 3, "at": "q = (1/5, 1/5, 0)", "equivalent_wavevectors": 12, "frequency_cm-1": 30, "speed_km_per_s": 4.0, "lifetime_ps": 45, "percent_of_heat": 9.6}, {"branch": 3, "at": "q = (1/5, 0, 0)", "equivalent_wavevectors": 6, "frequency_cm-1": 23, "speed_km_per_s": 4.4, "lifetime_ps": 47, "percent_of_heat": 7.2}, {"branch": 1, "at": "q = (1/5, 1/5, 0)", "equivalent_wavevectors": 12, "frequency_cm-1": 15, "speed_km_per_s": 2.1, "lifetime_ps": 120, "percent_of_heat": 7.0}, {"branch": 1, "at": "q = (1/5, 0, 0)", "equivalent_wavevectors": 6, "frequency_cm-1": 11, "speed_km_per_s": 2.1, "lifetime_ps": 190, "percent_of_heat": 6.4}, {"branch": 2, "at": "q = (1/5, 0, 0)", "equivalent_wavevectors": 6, "frequency_cm-1": 11, "speed_km_per_s": 2.1, "lifetime_ps": 190, "percent_of_heat": 6.4}, {"branch": 3, "at": "q = (1/5, 1/5, 1/5)", "equivalent_wavevectors": 8, "frequency_cm-1": 35, "speed_km_per_s": 3.8, "lifetime_ps": 49, "percent_of_heat": 5.7}, {"branch": 1, "at": "q = (2/5, 1/5, 0)", "equivalent_wavevectors": 24, "frequency_cm-1": 24, "speed_km_per_s": 2.0, "lifetime_ps": 62, "percent_of_heat": 5.1}, {"branch": 6, "at": "q = (2/5, 1/5, 0)", "equivalent_wavevectors": 24, "frequency_cm-1": 47, "speed_km_per_s": 3.2, "lifetime_ps": 19, "percent_of_heat": 4.0}], "heat_capacity_weighted_anharmonic_linewidth_percent_of_frequency": 2.5, "cubic_forces_at_classical_thermal_displacements_percent_of_harmonic": 20, "four_phonon_percent_of_heat_carrying_phonons_scattering": 5, "tunnelling_percent_of_conductivity": 13}, "ground_state": {"method": "r²SCAN+rVV10", "program": "dft", "energy_above_hull_meV_per_atom": 0, "magnetic_order": "none"}, "notes_on_the_results": {"notes": ["The conductivity would be 4% higher without four-phonon scattering, and unchanged in the relaxation-time approximation.", "Our own correction for the longest sound waves, which phono3py's mesh samples poorly, gives 16% of the conductivity.", "The grains' walls are taken to scatter every phonon. The conductivity in grains includes 0.31 W/(m K) of tunnelling, which was calculated again with the walls' scattering added to the modes' widths.", "Tunnelling isn't calculated again for the mean values without four-phonon scattering and with one isotope of each element, but is held at 0.31 W/(m K).", "By the fitted force constants, the lowest optical mode at Γ is 40 cm⁻¹, with 79% of its kinetic energy on Ba (75% on Ba2) and 17% on P (16% on P2); and the lowest mode of the waves that double the cell, at X, is 26 cm⁻¹, moving the atoms mostly across the wavevector, with 80% of its kinetic energy on Ba (60% on Ba2 and 20% on Ba1) and 17% on P (13% on P2). Under 40 cm⁻¹ the fit can be off by tens of cm⁻¹, and can hide a weak instability. A mode can be low because its atoms are heavy, so these shares needn't show which atom is held most loosely.", "A separate calculation of its harmonic spectrum, by frozen waves, found no imaginary mode at its own wavevectors."]}, "run_times": {"this_property": ["Drawing of randomly displaced supercells: 6 s on 4 vCPUs (AMD EPYC).", "r²SCAN+rVV10 single point, 24 runs: from 34 s (216 atoms, 1 k-point) to 3.7 min (360 atoms, 2 k-points) on 16 vCPUs (AMD EPYC), summing to 41 min.", "r²SCAN DFPT permittivity and Born charges with their ground state (72 atoms, 3×3×3 k-mesh, further k-points of its own for the field's response): 1.9 min on 16 vCPUs (AMD EPYC).", "phono3py and FourPhonon, phonon Boltzmann transport with three-phonon scattering and randomly sampled four-phonon processes, after a fit of force constants to given forces (72 atoms, 125 three-phonon q-points): 9.2 min on 16 vCPUs (AMD EPYC).", "Together these used 14 vCPU-hours."]}}